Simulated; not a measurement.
{"formula": "Rb4LiPa3S8", "space_group": "R-3m", "property": "band gap", "method": {"name": "HSE06, without phonons or spin–orbit coupling", "program": "dft", "known_error": "In our tests HSE06 and r²SCAN disagreed on which magnets are half-metals, as on Co₂MnSi and Co₂FeSi, and we have no test of one spin's gap against measurement."}, "notes": ["HSE06 exaggerates a metal's splitting of the spins, and can make a half-metal of one that really has no such gap, or no moments.", "The calculation keeps the crystal's symmetry, so it could miss a gap that needs orbitals or charges to order, or atoms to pair.", "The remaining notes are on the crystal's structure and ground state.", "Few compounds of Pa have been made, so a missing competing phase is likelier than usual.", "A partly filled 5f shell has several states in r²SCAN, and a calculation can end in one that is up to 0.1 eV per atom above the lowest, with another gap and another ranking of the magnetic orders.", "r²SCAN puts the filled 5f levels of protactinium too high and the empty ones too low, which can close a gap, and then makes its magnetic order unreliable.", "r²SCAN+rVV10 can give a metal moments that are too large, or that the real one lacks, and can choose the wrong order."], "caution": "Some of these results are doubtful; see the notes after them.", "structure": {"cell": {"a": 8.117, "c": 22.948}, "sites": [["Rb", "3a", 0, 0, 0], ["Rb", "9e", 0.5, 0, 0], ["Li", "3b", 0, 0, 0.5], ["Pa", "9d", 0.5, 0, 0.5], ["S", "6c", 0, 0, 0.2323], ["S", "18h", 0.1624, 0.8376, 0.1017]], "relaxed_in": "r²SCAN+rVV10", "starting_structure": "a calculated one from the Alexandria database"}, "values": {"band_gap_eV": 0.0, "gap_of_one_spin_eV": 3.37}, "ground_state": {"method": "r²SCAN+rVV10", "program": "dft", "energy_above_hull_meV_per_atom": 46, "band_gap_eV": 0.0, "band_gap_with_spin_orbit_eV": 0.0, "magnetic_order": "ferromagnetic", "kind_of_order_is_decided_in_this_method": false}, "notes_on_the_results": {"notes": ["It is a half-metal in HSE06: the minority spin has a gap of 3.37 eV, with the Fermi level about 3.2 eV above the gap's lower edge.", "HSE06's state is the lower of two that were found with the d or f orbitals filled differently, by 12 meV per atom.", "In r²SCAN+rVV10 it is a half-metal too.", "The remaining notes are on the crystal's structure and ground state.", "The ground state's moments on protactinium are the spins alone, without the orbital moments that spin–orbit coupling brings. The real moments on protactinium, and their order, may be quite different, or they may vanish.", "The magnetic order is undecided, since the lowest states are too close to rank with confidence.", "Spin–orbit coupling takes the ground state's density of states at the Fermi level from 0.39 to 0.69 per eV per atom. So large a change may come from a sharp peak, and is then unreliable."]}, "run_times": {"this_property": ["HSE06 single point with band energies (16 atoms, 50 k-points, bands at 7 k-points, spin-polarised): 15 min on 16 vCPUs (Intel Xeon).", "HSE06 single point with band energies (16 atoms, 50 k-points, bands at 7 k-points, spin-polarised): 10 min on 32 vCPUs (Intel Xeon).", "PBEsol+U single point, 3 runs (16 atoms, 9 k-points, spin-polarised): 16 to 51 s each on 4 vCPUs (Intel Xeon), summing to 86 s.", "PBEsol+U search for the lowest filling of the orbitals (16 atoms, 9 k-points, spin-polarised, light settings): 1.9 min on 4 vCPUs (Intel Xeon).", "Together these used 9.9 vCPU-hours."]}}